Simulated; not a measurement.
{"formula": "BaTm2CuO5", "space_group": "Pnma", "property": "a calculation that gave no result", "of": "the electronic and static permittivities, Born charges and optical vibrations at Γ", "method": {"name": "the dielectric response, starting from the crystal as relaxed in r²SCAN", "program": "our DFT code", "in_general": "Perturbation theory gives the electronic permittivity and, except in most magnets, the Born charges. Where it can't take the ground state's functional, another stands in. Harmonic vibrations give the ions' part. Against measurements, r²SCAN's electronic permittivity was typically 5% off (HSE06's 2%), at worst 31% high or 66% low, and the top frequency 3%. Across 120 crystals, r²SCAN's static permittivity was typically 4% off below 20, and 21% above. Our DFT code gives the electrons' response and force constants. A repeat uses VASP. Our own scripts take slopes where runs give only forces or Berry phases, impose symmetry and sum rules, find the modes, and apply Gonze and Lee's formulas.", "caveats": ["Our PAW files hold the 4f electrons of Tm in the core, as those of a trivalent ion, so its 4f moments and levels are left out unless a method treats that shell by name."]}, "notes": ["Its times may leave out other runs that it had begun."], "structure": {"cell": {"a": 12.007, "b": 5.594, "c": 7.043}, "sites": [["Ba", "4c", 0.0955, 0.25, 0.0704], ["Tm", "4c", 0.2122, 0.25, 0.6162], ["Tm", "4c", 0.4259, 0.25, 0.898], ["Cu", "4c", 0.3393, 0.25, 0.2844], ["O", "4c", 0.3984, 0.25, 0.5855], ["O", "8d", 0.0677, 0.5046, 0.6624], ["O", "8d", 0.2276, 0.0029, 0.3585]], "relaxed_in": "r²SCAN", "starting_structure": "a calculated one from the Materials Project"}, "notes_on_the_results": {"notes": ["It was stopped before it finished."]}, "run_times": {"this_calculation": ["Our DFT code, r²SCAN finite-difference Γ-point phonons with their ground state, unfinished (72 atoms, 16 k-points, spin-polarised): 5.3 h on 16 vCPUs (Intel Xeon)."]}}